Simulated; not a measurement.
{"formula": "Mg3Pt2Au", "space_group": "P4/mmm", "property": "relaxed structure and formation energy", "method": {"name": "r²SCAN", "program": "our DFT code", "known_error": "On alloys and other crystals with few anions or none in our tests, it missed measured formation enthalpies by 0.05 eV per atom and volumes by 1.5% on average. Its competing phases and elements may have used any of our builds. Put on one zero, their energies agreed within 0.13 meV per atom in nine of ten, but about one magnetic run in fifty ended in another state."}, "notes": ["A learned potential took the relaxation's first steps, and DFT finished it. No distortion of lower symmetry was looked for, except any that an order of spins or orbitals brings, so the crystal may be unstable against one.", "The values with spin–orbit coupling rest on a further run, with no atom moved. All the others leave it out. In our tests on six compounds, our DFT code and VASP differed by 0.01 eV per atom on average in the coupling's effect on the formation energy.", "The hull is built from a list of measured and predicted phases of these elements, in the same method. Most of those were relaxed by a learned potential and then loosely by DFT, which in a few left the potential's cell as it was.", "In our tests the cohesive energies of 22 transition metals missed by 0.4 eV per atom on average, and a compound carries its elements' errors in proportion.", "The states at the Fermi level are averaged over about 0.1 eV.", "A label such as Mg1 counts that element's sites, in the structure's order.", "The formation energy is relative to hcp Mg, fcc Pt and fcc Au.", "Our list of phases has no other structure of this formula, so none was compared."], "structure": {"cell": {"a": 3.036, "c": 10.49}, "sites": [["Mg", "1a", 0, 0, 0], ["Mg", "2g", 0, 0, 0.3213], ["Pt", "2h", 0.5, 0.5, 0.1622], ["Au", "1d", 0.5, 0.5, 0.5]], "relaxed_in": "r²SCAN", "before_relaxation": {"source": "a calculated one from the Alexandria database", "space_group": "P4/mmm", "cell": {"a": 3.034, "c": 10.782}, "sites": [["Mg", "1a", 0, 0, 0], ["Mg", "2g", 0, 0, 0.3224], ["Pt", "2h", 0.5, 0.5, 0.1632], ["Au", "1d", 0.5, 0.5, 0.5]]}}, "values": {"formation_energy_eV_per_atom": -0.802, "energy_above_hull_meV_per_atom": 9, "cohesive_energy_eV_per_atom": 4.12, "band_gap_eV": 0.0, "states_at_fermi_level_per_eV_per_atom": 0.25, "unenhanced_sommerfeld_coefficient_mJ_per_K2_per_mol_of_atoms": 0.58, "density_g_per_cm3": 11.34, "volume_Å3_per_atom": 16.11, "magnetic_order": "none", "formation_energy_with_spin_orbit_eV_per_atom": -0.777, "band_gap_with_spin_orbit_eV": 0.0, "states_at_fermi_level_with_spin_orbit_per_eV_per_atom": 0.24, "dimensions_of_bonding": 3, "is_polar": false, "nearest_neighbours_Å": {"Mg–Pt": 2.72, "Mg–Au": 2.85}, "neighbours": {"Mg1": "8 Pt at 2.74 Å and 4 Mg at 3.04 Å", "Mg2": "4 Pt at 2.72 Å, 4 Au at 2.85 Å and 4 Mg at 3.04 Å", "Pt": "8 Mg (4 at 2.72 and 4 at 2.74 Å) and 4 Pt at 3.04 Å", "Au": "8 Mg at 2.85 Å and 4 Au at 3.04 Å [cuboctahedron]"}, "shortest_distances_of_other_pairs_Å": {"Pt–Au": 3.54}, "lowest_mixture_of_other_formulas": [{"formula": "MgPt", "space_group": "P4/mmm", "share_of_atoms": 0.667, "formation_energy_eV_per_atom": -0.912, "structure_is_by_analogy": true}, {"formula": "MgAu", "space_group": "Pm-3m", "share_of_atoms": 0.333, "formation_energy_eV_per_atom": -0.61, "structure_is_from": "the Materials Project"}], "energy_above_that_mixture_meV_per_atom": 9}, "notes_on_the_results": {"notes": ["The relaxed crystal is itself among the listed phases, one from Alexandria.", "No lower state came from starting with parallel spins."]}, "run_times": {"relaxation_and_ground_state": ["The learned potential PET-MAD, first guess at the structure, which DFT may not use (6 atoms): 14 s on 4 vCPUs (AMD EPYC).", "Our DFT code, r²SCAN single point, 5 runs (6 atoms): from 7 s (324 k-points, light settings) to 11 s (864 k-points) on 4 vCPUs (AMD EPYC), summing to 46 s.", "Our DFT code, r²SCAN relaxation (6 atoms, 392 k-points, 6 steps): 15 s on 4 vCPUs (AMD EPYC).", "Our DFT code, r²SCAN relaxation (6 atoms, 864 k-points, 5 steps): 9 s on 16 vCPUs (AMD EPYC).", "Our DFT code, r²SCAN single point with band energies (6 atoms, 486 k-points, bands at 207 k-points): 18 s on 4 vCPUs (AMD EPYC).", "Our DFT code, r²SCAN single point with density of states (6 atoms, 200 k-points, 1,600-point k-mesh for the density of states): 13 s on 4 vCPUs (AMD EPYC).", "Our DFT code, r²SCAN+SOC single point with density of states (6 atoms, 200 k-points, 1,600-point k-mesh for the density of states): 17 s on 16 vCPUs (AMD EPYC).", "Together these used 14 vCPU-minutes."]}}